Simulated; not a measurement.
{"formula": "Sr3Hf2O7", "space_group": "Ccce", "property": "effective masses", "method": {"name": "r²SCAN without spin–orbit coupling or phonons, as the bare bands' conductivity masses, averaged over each edge's carriers at 300 K", "program": "The DFT code and BoltzTraP2 26.3.1", "known_error": "In our tests against HSE06 with spin–orbit coupling, r²SCAN's mean masses were 8% off for the electrons of 12 semiconductors and 13% off for the holes of nine, which were mostly too light."}, "notes": ["A carrier's mass is the harmonic mean over directions.", "The distance to the next band is the least at one k-point, among the states within 0.1 eV of the edge.", "Coordinates of k are in the reciprocal axes of the conventional cell.", "The remaining notes are on the crystal's structure and ground state.", "The gap in r²SCAN is typically 20 to 30% too narrow, by our tests."], "caution": "Some of these results are doubtful; see the notes after them.", "values": {"electron_mass_mₑ": 0.79, "electron_masses_by_direction_mₑ": {"along b": 0.63, "along a": 0.74, "along c": 1.2}, "electron_density_of_states_mass_mₑ": 1.3, "effective_density_of_conduction_states_at_300_K_per_cm3": 3.9e+19, "conduction_bottom_at": "near k = (0, 0, 0.11)", "distance_to_the_next_conduction_band_eV": 0.0, "hole_mass_mₑ": 2.5, "hole_masses_by_direction_mₑ": {"along b": 1.3, "along c": 4.1, "along a": 5.3}, "hole_density_of_states_mass_mₑ": 4.4, "effective_density_of_valence_states_at_300_K_per_cm3": 2.3e+20, "valence_top_at": "Γ", "distance_to_the_next_valence_band_eV": 0.0}, "structure": {"origin_choice": 2, "cell": {"a": 5.729, "b": 21.286, "c": 5.728}, "sites": [["Sr", "4a", 0, 0.25, 0.25], ["Sr", "8f", 0, 0.0615, 0.25], ["Hf", "8f", 0, 0.6516, 0.25], ["O", "4b", 0, 0.25, 0.75], ["O", "8f", 0, 0.5537, 0.25], ["O", "16i", 0.1992, 0.1532, 0.0507]], "relaxed_in": "r²SCAN", "starting_structure": "a calculated one from the Materials Project"}, "ground_state": {"method": "r²SCAN", "program": "dft", "energy_above_hull_meV_per_atom": 11, "magnetic_order": "none"}, "notes_on_the_results": {"notes": ["HSE06 puts the conduction bottom at Γ, so the electrons' masses may differ from these.", "HSE06 puts the valence top at zone-boundary point k = (0, 1, 0), so the holes' masses may differ from these."]}, "run_times": {"this_property": ["r²SCAN single point with band energies, 6 runs (24 atoms, 32 k-points): from 9 s (bands at 37 k-points) to 54 s (bands at 320 k-points) on 16 vCPUs (AMD EPYC), summing to 3.5 min.", "r²SCAN single point with band energies (24 atoms, 32 k-points, bands at 1 k-point): 13 s on 4 vCPUs (AMD EPYC).", "BoltzTraP2, band interpolation and Boltzmann transport (24 atoms, 16 bands, 615 irreducible k-points): 17 s on 4 vCPUs (AMD EPYC).", "Together these used 57 vCPU-minutes."]}}